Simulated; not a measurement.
{"formula": "LaTaO4", "space_group": "P2_1/c", "property": "point defect", "of": {"defect": "La on Ta's site"}, "method": {"name": "r²SCAN supercell at one k-point, searched from several starting structures in PBEsol, relaxed in VASP, given its energies by single points in our DFT code, corrected for its size, and set against HSE06's band edges", "program": "VASP 6.6.1 for the supercells' structures, with our DFT code for their energies, our DFT code for the band edges and the permittivity, and pydefect 0.10.1 for the correction", "known_error": "This sort of defect wasn't checked systematically, but donors' levels deeper than 0.1 eV were 0.4 eV from measured ones on average, and anion vacancies' 0.6 eV, and localised holes were up to 0.8 eV too deep; formation energies were 0.5 eV off for Schottky and Frenkel pairs, nearly all in halides, and a like calculation of neutral oxygen vacancies was 0.8 eV off. All those tests but the oxygen vacancies' had VASP's energies for the supercells, and not our DFT code's. The cells weren't relaxed again in our DFT code, which would usually change the energies only slightly. A capture's relaxation and emission peak are more sensitive to that."}, "notes": ["Charges from +4 to −2 were calculated, in a supercell of 48 atoms whose images lie 9.5 Å apart. There, at one mean-value k-point, away from Γ, VASP relaxed 27 defect structures with PBEsol, and then, with r²SCAN, the best at each charge that the defect held. A relaxation stops, often at its first step in the second functional, once it is predicted to gain under 4 meV more in the first or 8 meV in the second, and that gain is counted. One that runs out of steps may have up to 50 meV left. The size correction (after Kumagai and Oba) uses a static permittivity of 28 to 120 by axis.", "The remaining notes are on the crystal's structure and ground state.", "In a wide-gap oxide of Ti, V, Nb, Ta, Mo or W, the gap in r²SCAN is typically 0 to 15% below the measured edge of absorption, by our tests."], "caution": "Some of these results are doubtful; see the notes after them.", "values": {"host_band_gap_eV": 5.03, "stable_charges": [0, -1, -2], "further_charges_may_be_stable": true, "transition_levels": [{"charges": "0/-1", "above_valence_band_eV": null, "below_conduction_band_eV": null}, {"charges": "-1/-2", "above_valence_band_eV": null, "below_conduction_band_eV": null}], "formation_energy_with_fermi_level_at_valence_band_top_eV": {"0": null, "-1": 5.25, "-2": 6.64}, "formation_energy_with_fermi_level_in_mid_gap_eV": 1.61, "growth_for_these_energies": {"favours_the_defect": "most", "chemical_potentials_from_elements_at_0_K_eV": {"La": -7.84, "Ta": -8.89}, "in_equilibrium_with": ["O₂ gas at 1000 K and 1 bar", "solid La₃TaO₇ from the Materials Project"]}, "opposite_growth": {"chemical_potentials_from_elements_at_0_K_eV": {"La": -3.55, "Ta": 0.0}, "in_equilibrium_with": ["elemental Ta", "solid LaTa₃O₉ (structure by analogy)"], "adds_to_formation_energy_eV": 4.6}, "unpaired_electrons": {"0": null, "-1": 1, "-2": 0}, "capture_of_a_carrier": {"charge_before": -1, "captures": "electron", "zero_phonon_line_eV": 3.64, "relaxation_energy_eV": 1.57, "mean_phonon_energy_meV": 65, "huang_rhys_factor": 24.2, "classical_barrier_to_nonradiative_capture_eV": 0.68, "emission_peak_if_radiative_eV": 2.07, "emission_width_at_300_K_eV": 0.82}}, "structure": {"cell": {"a": 7.67, "b": 5.576, "c": 7.822, "beta": 101.4}, "sites": [["La", "4e", 0.1552, 0.2275, 0.4027], ["Ta", "4e", 0.3329, 0.7344, 0.197], ["O", "4e", 0.1183, 0.5171, 0.1686], ["O", "4e", 0.1649, -0.01, 0.1368], ["O", "4e", 0.332, 0.6662, 0.9479], ["O", "4e", 0.4474, 0.083, 0.7894]], "relaxed_in": "r²SCAN", "starting_structure": "a measured one from the Crystallography Open Database"}, "ground_state": {"method": "r²SCAN", "program": "our DFT code", "energy_above_hull_meV_per_atom": 0, "magnetic_order": "none"}, "notes_on_the_results": {"notes": ["Aligned by the mean electrostatic potential, HSE06's valence-band top lies 0.71 eV below r²SCAN's, and its conduction-band bottom 0.35 eV above r²SCAN's, whose gap is 3.97 eV with the supercell's settings. These values leave out spin–orbit coupling, which narrows the ground state's gap by 0.05 eV. Unless it is said below, a deep level stays put while those edges move, so its depth changes by that edge's shift.", "The formation energies and levels are from single points in our DFT code with r²SCAN, at the same k-point, on the structures that VASP relaxed: the perfect cell's and the defect's at charges of +4, +3, +2, +1, 0, −1 and −2, and also as the trapped hole distorts it. The elements' energies are our DFT code's too, as the chemical potentials are. The structures, the spins, the orbitals that decide which states count and the relaxation that follows a capture are VASP's. So are r²SCAN's own gap and band edges above, and the energy by which the perfect crystal traps a carrier, which therefore compares only roughly with the energies here.", "At the level (−1/−2) the hole is localised on a pair of O that were 2.46 Å apart. Its energy is taken from the orbital that it empties, in the distorted cell with that orbital filled, since r²SCAN would spread it out, and moves with the valence-band top from r²SCAN to HSE06.", "At a charge of −2, it has 6 O at 2.26 to 2.38 Å, where Ta had 6 O at 1.92 to 2.04 Å, and lies 0.3 Å off the site. At a charge of 0, it has 7 O at 2.29 to 2.62 Å, where Ta had 6 O at 1.92 to 2.04 Å, and lies 0.6 Å off the site, and 4 O atoms have moved 0.9 to 1.1 Å off their sites, and two O have formed a bond of 1.48 Å. At a charge of −1 the defect has the localised hole. It is shared by two O, which close from 2.46 to 2.08 Å and hold 41% and 36% of its orbital.", "At a charge of −1 the defect can capture an electron from the conduction-band bottom, which frees 3.64 eV. The atoms then move, by 4.1 amu^½ Å in mass-weighted distance, and give 1.57 eV to phonons, so the emission peaks at 2.07 eV. Of that relaxation, 0.39 eV is the correction for the cell's size, mostly for the ions' polarisation beyond it. The motion and its forces are only those within the cell. By the forces that set off that motion, the phonons' mean energy is 65 meV, and so the Huang–Rhys factor is 24. That makes the band 0.75 eV wide at half its height in the cold, and 0.82 eV at 300 K. The two states' parabolas cross 0.68 eV up, which is the classical barrier to capture without light. Any error in HSE06's gap passes into these energies. Stiff modes rule the phonons' mean energy, so the Huang–Rhys factor is a lower bound. In our tests in GaN, this method's emission peaks were 0.15 to 0.9 eV too low.", "Where La has a partly filled d or f shell, its levels are less sure, since r²SCAN misplaces such a shell. At a charge of +1, r²SCAN's own state would be stable. It is left out, since this method can't put a further hole's energy on the same footing as the trapped first one's, so the defect may well turn positive.", "States at a charge of +4 and +3 aren't counted, since this method can't put a further, loosely held hole on the same footing as the trapped first one.", "By this method a hole also traps itself in the perfect crystal, by 0.70 eV, so no more than the rest of its depth binds it to the defect.", "O₂ is taken as no richer than at 1000 K and 1 bar, and all else is at 0 K. With the Fermi level near enough to the conduction-band bottom its energy is below zero, so it would form until it had pushed the Fermi level back. The supercell's shape and volume were held, and the strain around this La reaches its images, so the formation energies may be too high or too low.", "The charge −1 is stable by only 0.05 eV, which is within this method's error, so it may not be stable at all. This La has no valence electron left to give once the defect's charge is −2, so at 0 the further holes are on the host's atoms. Only the nearest neighbours are listed, so longer bonds may be left out. In such a compound of Ta, HSE06's gap may be too wide as well as too narrow, and the levels' depths err with it. The edges' error also passes into the formation energies of charged states, and of those with a shallow or localised carrier.", "With two or more holes, this defect may have a lower structure than the search found, since two O atoms can then bond, and not every pair was tried. So the values that this is likeliest to change aren't given, and the others are for the structures that were found."]}, "run_times": {"this_property": ["Our DFT code, r²SCAN single point, 10 runs: from 9 s (24 atoms, 32 k-points) to 26 s (48 atoms, 1 k-point, spin-polarised, charged cell) on 4 vCPUs, summing to 3.0 min.", "Our DFT code, HSE06 single point with band energies (24 atoms, 18 k-points, bands at 5 k-points): 2.4 min on 16 vCPUs (AMD EPYC).", "Our DFT code, r²SCAN single point with band energies, 2 runs (24 atoms, 54 k-points): 18 s (bands at 4 k-points) and 23 s (bands at 12 k-points) on 4 vCPUs (Intel Xeon).", "Our DFT code, r²SCAN DFPT Γ-point phonons, permittivity and Born charges with their ground state (24 atoms, 32 k-points, further k-points of its own for the field's response): 7.3 min on 4 vCPUs (Intel Xeon Platinum 8488C).", "Our DFT code, r²SCAN DFPT Γ-point phonons with their ground state (24 atoms, 120 k-points): 90 s on 16 vCPUs (AMD EPYC).", "pydefect, finite-size charge corrections, 36 runs: 1 to 3 s each on 4 vCPUs (AMD EPYC), summing to 81 s.", "Its runs, timed or not, include those on the perfect crystal, and any on an element, but not those behind its hull of competing phases."]}}